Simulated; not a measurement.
{"formula": "TiAl2Si", "space_group": "I4/mmm", "property": "Bader charges", "method": {"name": "r²SCAN, with Bader's analysis of the density", "program": "our DFT code", "known_error": "In our tests on over 100 crystals, our DFT code's and VASP's mean charges of an element differed by 0.01 e in the median, and by about 0.3 e at most, in perchlorates, where our DFT code's match a calculation with all the electrons."}, "notes": ["A Bader charge is not an oxidation state: in a salt it's usually smaller, and in an alloy it also counts how the atoms share the space.", "Our own script averages the atoms' charges, and gives any maximum of the density on a bond between two like atoms of a non-metal or metalloid to those atoms.", "Electrons between the atoms, as in an electride, count as an atom's unless the density has a maximum there."], "values": {"mean_charges_e": {"Ti": 1.03, "Al": 0.23, "Si": -1.49}, "mean_basin_volumes_Å3": {"Ti": 11.1, "Al": 13.6, "Si": 21.1}}, "structure": {"cell": {"a": 3.723, "c": 8.553}, "sites": [["Ti", "2a", 0, 0, 0], ["Al", "4d", 0, 0.5, 0.25], ["Si", "2b", 0, 0, 0.5]], "relaxed_in": "r²SCAN", "starting_structure": "a calculated one from the Alexandria database"}, "ground_state": {"method": "r²SCAN", "program": "our DFT code", "energy_above_hull_meV_per_atom": 28, "magnetic_order": "none"}, "run_times": {"this_property": ["Our DFT code, r²SCAN single point with Bader charges (4 atoms, 3,888 k-points): 13 s on 4 vCPUs (AMD EPYC)."]}}